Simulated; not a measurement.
{"series": "The resistance of the (22-41)[1-100] symmetric tilt boundary in hcp conductors", "what_changes": "the conductor, and with it any crystal structure and the boundary's lowest form, such as which element lies on its plane", "about": "These values are gathered from the members' own records, and the series may have further members that aren't given here. A pair of members is compared in the methods that have both. The methods disagree on it if two put it in opposite orders, each by more than any stated margin, and it's otherwise too close to tell if one is within that margin. Signs are counted likewise. A percentage is null where the mean size is within the margin. Agreement between methods doesn't show that they're right.", "quantities": [{"quantity": "the specific resistance at 300 K, in fΩ m²", "methods_and_checks": [{"for": ["Co (hcp)"], "about": "The resistance leaves out the perfect crystals' ballistic one. In a magnet each spin's resistance is found alone, and the two are combined in parallel. This method missed its lab check. As a share of what measured polycrystals show for each boundary crossed, which is itself uncertain by up to twofold, the median resistance of clean coincidence boundaries was about 90% in Al, 20% in Cu and 20% in Ni. Against less certain measurements it was about 50% in Au and 80% in Mo. Aluminium's coherent twin resisted 9 times as much as in its one measurement, in each of two programs. Earlier studies by this method missed too, as real boundaries in bulk metals resisted more than the calculated ones."}, {"for": ["Hf (hcp)", "Os (hcp)", "Re (hcp)"], "about": "Landauer transmission from plane-wave DFT, in r²SCAN, PBEsol, LAK (the meta-GGA of Lebeda, Aschebrock and Kümmel) and PBEsol+SOC (with spin–orbit coupling), across one flat, ordered boundary that r²SCAN relaxed from potentials' proposals. The resistance leaves out the perfect crystals' ballistic one. This method missed its lab check. As a share of what measured polycrystals show for each boundary crossed, which is itself uncertain by up to twofold, the median resistance of clean coincidence boundaries was about 90% in Al, 20% in Cu and 20% in Ni. Against less certain measurements it was about 50% in Au and 80% in Mo. Aluminium's coherent twin resisted 9 times as much as in its one measurement, in each of two programs. Earlier studies by this method missed too, as real boundaries in bulk metals resisted more than the calculated ones."}, {"for": ["Ru (hcp)", "Zr (hcp)"], "about": "Landauer transmission from plane-wave DFT, in r²SCAN, PBEsol and LAK (the meta-GGA of Lebeda, Aschebrock and Kümmel), across one flat, ordered boundary that r²SCAN relaxed from potentials' proposals. The resistance leaves out the perfect crystals' ballistic one. This method missed its lab check. As a share of what measured polycrystals show for each boundary crossed, which is itself uncertain by up to twofold, the median resistance of clean coincidence boundaries was about 90% in Al, 20% in Cu and 20% in Ni. Against less certain measurements it was about 50% in Au and 80% in Mo. Aluminium's coherent twin resisted 9 times as much as in its one measurement, in each of two programs. Earlier studies by this method missed too, as real boundaries in bulk metals resisted more than the calculated ones."}, {"for": ["Ti (hcp)"], "about": "Landauer transmission from plane-wave DFT, in r²SCAN, PBEsol and LDA, across one flat, ordered boundary that r²SCAN relaxed from potentials' proposals. The resistance leaves out the perfect crystals' ballistic one. This method missed its lab check. As a share of what measured polycrystals show for each boundary crossed, which is itself uncertain by up to twofold, the median resistance of clean coincidence boundaries was about 90% in Al, 20% in Cu and 20% in Ni. Against less certain measurements it was about 50% in Au and 80% in Mo. Aluminium's coherent twin resisted 9 times as much as in its one measurement, in each of two programs. Earlier studies by this method missed too, as real boundaries in bulk metals resisted more than the calculated ones."}], "members": [{"member": "Co (hcp)"}, {"member": "Hf (hcp)", "note": "The bicrystal in which it was searched was distorted even in its grains' middles, so thicker grains may have another form.", "r²SCAN": 1.11, "PBEsol": 1.15, "LAK": 1.15, "PBEsol+SOC": 1.18}, {"member": "Os (hcp)", "r²SCAN": 0.735, "PBEsol": 0.718, "LAK": 0.807, "PBEsol+SOC": 0.768}, {"member": "Re (hcp)", "note": "Few or none of the search's random starts led straight to this form, so a lower one may well exist.", "r²SCAN": 0.947, "PBEsol": 0.895, "LAK": 1.08, "PBEsol+SOC": 1.09}, {"member": "Ru (hcp)", "r²SCAN": 0.448, "PBEsol": 0.449, "LAK": 0.45}, {"member": "Ti (hcp)", "note": "In PBEsol and LDA: the program warned of lost moment.", "r²SCAN": 1.29, "PBEsol": 0.912, "LDA": 0.939}, {"member": "Zr (hcp)", "note": "The bicrystal in which it was searched was distorted even in its grains' middles, so thicker grains may have another form.", "r²SCAN": 2.49, "PBEsol": 2.52, "LAK": 2.48}]}]}